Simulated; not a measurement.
{"material": "Al₀.₃₇₅Ga₀.₆₂₅N/In₀.₁₂₅Al₀.₈₇₅N on GaN(10−10)", "family": "junctions of wurtzite nitrides and oxides", "design": {"substrate": "GaN", "face": "10-10", "first": "Al0.375Ga0.625N", "second": "In0.125Al0.875N"}, "junction": "Al₀.₃₇₅Ga₀.₆₂₅N/In₀.₁₂₅Al₀.₈₇₅N on GaN(10−10)", "substrate": "GaN", "face": "10-10", "method": "VASP. Each layer is strained to the substrate's lattice and relaxed in r²SCAN+rVV10. Its band edges are HSE06's, plus the shift that spin–orbit coupling gives the valence edge in r²SCAN. A superlattice of the two, relaxed in r²SCAN, lines them up. An alloy's conduction edge is the centre of its lowest unfolded valley.", "check_against_measurements": {"summary": "Against ten measured wurtzite junctions, all with GaN or ZnO as one side, changes in the barrier for holes were worse than predicting none. That comes from ScAlN on GaN, which missed a second-hand value (Jin et al., 2020, as quoted by Lonergan et al., 2026) by 0.79 eV. Our DFT code gives the same barrier within 0.01, and the cause is unchecked. Scandium was left out of these rules after that was seen. The other nine missed by 0.07 on average, where their measured barriers average only 0.11 and none is over 0.25, so they miss the bar too. Of four barriers for electrons, two came out at about half the measured value, and one at over twice it. Larger barriers are unchecked, and the gaps weren't scored.", "properties": {"barrier for electrons": {"bar": "missed, with only four measured junctions against the six needed, which were 0.18 eV off on barriers that average 0.33", "least_change_taken_as_resolved": "0.35 eV"}, "barrier for holes": {"bar": "missed, with an error in a change of 0.25 eV, or 0.09 without one junction with scandium, where predicting no change has 0.17 and the bar is half of that", "least_change_taken_as_resolved": "0.35 eV"}}, "failed": {"barrier for holes, counting one junction with scandium, which was then left out of the family": "an error in a change of 0.25 eV, against a bar of 0.09 and 0.17 for predicting no change"}}, "limits": "The atoms are at rest and the interfaces abrupt. Each layer is taken as coherent and uniform, whether or not it could be grown so. This method's gaps are mostly too small, by up to about 0.3 eV in cubic III–V compounds, 0.5 in cubic II–VI ones and 0.9 in ZnO, so it can close a narrow gap that is really open. An alloy's small cell can split its top valence bands without any strain, which lifts its valence edge. The small cell also mixes the valleys, so the conduction edge can lie 0.3 eV above the cell's lowest level, and is then uncertain by about 0.1.", "definition": "A barrier is the step in energy that a carrier meets in passing from the first layer into the second, as the mean of the superlattice's two interfaces. For electrons it is the second layer's conduction edge less the first's, and for holes the first layer's valence edge less the second's.", "barriers_eV": {"HSE06": {"electrons": 0.152, "holes": 0.168}, "HSE06 with spin–orbit coupling": {"electrons": 0.152, "holes": 0.168}}, "alignment_as_calculated": "of type I, with both carriers in the first layer, though its smaller barrier is near enough to zero for the method's error to change the type", "first_layer": {"material": "Al0.375Ga0.625N", "cell": "one special quasirandom structure of 32 atoms", "unstrained_a_by_Vegards_law_A": 3.152, "mean_strain_in_plane_percent": 1.25, "strain_along_growth_axis_percent": -0.76, "mean_tensile_stress_in_plane_GPa": 4.9, "mean_bond_lengths_A": {"Al–N": 1.905, "Ga–N": 1.955}, "band_gap_eV": {"HSE06": 3.818, "HSE06 with spin–orbit coupling": 3.818}, "HSE06_valleys_above_conduction_edge_eV": {"Γ": [0.0], "U": [1.72, 1.66, 1.73], "K": [2.32], "M": [2.78, 2.49, 2.79]}, "r2SCAN_splitting_of_top_two_valence_bands_by_strain_and_the_cells_low_symmetry_eV": 0.109, "structure_before_relaxing": {"cell_A": [[10.362, 0.0, 0.0], [0.0, 6.364, 0.0], [0.0, -3.182, 5.419]], "symbols": ["Al", "N", "Ga", "N", "Ga", "N", "Al", "N", "Ga", "N", "Ga", "N", "Ga", "N", "Ga", "N", "Ga", "N", "Al", "N", "Ga", "N", "Ga", "N", "Ga", "N", "Al", "N", "Al", "N", "Al", "N"], "positions_A": [[1.295, 0.0, 1.806], [3.238, 0.0, 1.806], [3.886, 1.591, 0.903], [0.648, 1.591, 0.903], [1.295, -1.591, 4.516], [3.238, -1.591, 4.516], [3.886, 0.0, 3.613], [0.648, 0.0, 3.613], [1.295, 3.182, 1.806], [3.238, 3.182, 1.806], [3.886, 4.773, 0.903], [0.648, 4.773, 0.903], [1.295, 1.591, 4.516], [3.238, 1.591, 4.516], [3.886, 3.182, 3.613], [0.648, 3.182, 3.613], [6.476, 0.0, 1.806], [8.419, 0.0, 1.806], [9.067, 1.591, 0.903], [5.829, 1.591, 0.903], [6.476, -1.591, 4.516], [8.419, -1.591, 4.516], [9.067, 0.0, 3.613], [5.829, 0.0, 3.613], [6.476, 3.182, 1.806], [8.419, 3.182, 1.806], [9.067, 4.773, 0.903], [5.829, 4.773, 0.903], [6.476, 1.591, 4.516], [8.419, 1.591, 4.516], [9.067, 3.182, 3.613], [5.829, 3.182, 3.613]]}, "structure_after_relaxing": {"cell_A": [[10.362, 0.0, 0.0], [0.0, 6.364, 0.0], [0.0, -3.182, 5.418]], "symbols": ["Al", "N", "Ga", "N", "Ga", "N", "Al", "N", "Ga", "N", "Ga", "N", "Ga", "N", "Ga", "N", "Ga", "N", "Al", "N", "Ga", "N", "Ga", "N", "Ga", "N", "Al", "N", "Al", "N", "Al", "N"], "positions_A": [[1.279, -0.002, 1.802], [3.199, -0.003, 1.836], [3.874, 1.586, 0.909], [0.621, 1.552, 0.93], [1.286, -1.595, 4.513], [3.258, -1.559, 4.484], [3.879, 0.003, 3.607], [0.664, 0.002, 3.584], [1.26, 3.184, 1.804], [3.223, 3.184, 1.799], [3.884, 4.777, 0.907], [0.611, 4.812, 0.928], [1.287, 1.594, 4.516], [3.252, 1.558, 4.487], [3.896, 3.179, 3.614], [0.59, 3.179, 3.627], [6.488, -0.0, 1.807], [8.453, 0.001, 1.759], [9.072, 1.587, 0.905], [5.833, 1.593, 0.915], [6.484, -1.585, 4.51], [8.457, -1.621, 4.527], [9.067, 0.005, 3.616], [5.803, 0.037, 3.638], [6.51, 3.183, 1.802], [8.491, 3.181, 1.794], [9.06, 4.777, 0.899], [5.855, 4.772, 0.876], [6.482, 1.586, 4.512], [8.4, 1.622, 4.528], [9.048, 3.176, 3.618], [5.864, 3.147, 3.637]]}}, "second_layer": {"material": "In0.125Al0.875N", "cell": "one special quasirandom structure of 32 atoms", "unstrained_a_by_Vegards_law_A": 3.157, "mean_strain_in_plane_percent": 1.56, "strain_along_growth_axis_percent": -0.93, "mean_tensile_stress_in_plane_GPa": 5.9, "mean_bond_lengths_A": {"Al–N": 1.915, "In–N": 2.104}, "band_gap_eV": {"HSE06": 4.138, "HSE06 with spin–orbit coupling": 4.139}, "HSE06_valleys_above_conduction_edge_eV": {"Γ": [0.0], "U": [1.44, 1.43, 1.44], "K": [1.73], "M": [2.34, 2.3, 2.34]}, "r2SCAN_splitting_of_top_two_valence_bands_by_strain_and_the_cells_low_symmetry_eV": 0.182, "structure_before_relaxing": {"cell_A": [[10.362, 0.0, 0.0], [0.0, 6.364, 0.0], [0.0, -3.182, 5.418]], "symbols": ["In", "N", "Al", "N", "Al", "N", "In", "N", "Al", "N", "Al", "N", "Al", "N", "Al", "N", "Al", "N", "Al", "N", "Al", "N", "Al", "N", "Al", "N", "Al", "N", "Al", "N", "Al", "N"], "positions_A": [[1.295, 0.0, 1.806], [3.238, 0.0, 1.806], [3.886, 1.591, 0.903], [0.648, 1.591, 0.903], [1.295, -1.591, 4.515], [3.238, -1.591, 4.515], [3.886, 0.0, 3.612], [0.648, 0.0, 3.612], [1.295, 3.182, 1.806], [3.238, 3.182, 1.806], [3.886, 4.773, 0.903], [0.648, 4.773, 0.903], [1.295, 1.591, 4.515], [3.238, 1.591, 4.515], [3.886, 3.182, 3.612], [0.648, 3.182, 3.612], [6.476, 0.0, 1.806], [8.419, 0.0, 1.806], [9.067, 1.591, 0.903], [5.829, 1.591, 0.903], [6.476, -1.591, 4.515], [8.419, -1.591, 4.515], [9.067, 0.0, 3.612], [5.829, 0.0, 3.612], [6.476, 3.182, 1.806], [8.419, 3.182, 1.806], [9.067, 4.773, 0.903], [5.829, 4.773, 0.903], [6.476, 1.591, 4.515], [8.419, 1.591, 4.515], [9.067, 3.182, 3.612], [5.829, 3.182, 3.612]]}, "structure_after_relaxing": {"cell_A": [[10.362, 0.0, 0.0], [0.0, 6.364, 0.0], [0.0, -3.182, 5.417]], "symbols": ["In", "N", "Al", "N", "Al", "N", "In", "N", "Al", "N", "Al", "N", "Al", "N", "Al", "N", "Al", "N", "Al", "N", "Al", "N", "Al", "N", "Al", "N", "Al", "N", "Al", "N", "Al", "N"], "positions_A": [[1.288, -0.0, 1.783], [3.412, -0.0, 1.668], [3.922, 1.598, 0.891], [0.554, 1.726, 0.853], [1.225, -1.593, 4.529], [3.148, -1.713, 4.589], [3.957, 0.0, 3.671], [0.573, 0.0, 3.757], [1.268, 3.182, 1.794], [3.249, 3.182, 1.794], [3.922, 4.766, 0.891], [0.554, 4.638, 0.853], [1.225, 1.593, 4.529], [3.148, 1.713, 4.589], [3.845, 3.182, 3.632], [0.631, 3.182, 3.611], [6.521, -0.0, 1.772], [8.455, -0.0, 1.781], [9.025, 1.614, 0.899], [5.865, 1.6, 0.891], [6.53, -1.615, 4.51], [8.435, -1.614, 4.504], [9.013, 0.0, 3.629], [6.09, -0.0, 3.618], [6.464, 3.182, 1.805], [8.384, 3.182, 1.808], [9.025, 4.75, 0.899], [5.865, 4.764, 0.891], [6.53, 1.615, 4.51], [8.435, 1.614, 4.504], [9.06, 3.182, 3.604], [5.813, 3.182, 3.621]]}}, "superlattice_before_relaxing": {"cell_A": [[10.362, 0.0, 0.0], [0.0, 6.364, 0.0], [0.0, 0.0, 21.671]], "symbols": ["Al", "N", "Ga", "N", "Ga", "N", "Al", "N", "Ga", "N", "Ga", "N", "Ga", "N", "Ga", "N", "Ga", "N", "Al", "N", "Ga", "N", "Ga", "N", "Ga", "N", "Al", "N", "Al", "N", "Al", "N", "Al", "N", "Ga", "N", "Ga", "N", "Al", "N", "Ga", "N", "Ga", "N", "Ga", "N", "Ga", "N", "Ga", "N", "Al", "N", "Ga", "N", "Ga", "N", "Ga", "N", "Al", "N", "Al", "N", "Al", "N", "In", "N", "Al", "N", "Al", "N", "In", "N", "Al", "N", "Al", "N", "Al", "N", "Al", "N", "Al", "N", "Al", "N", "Al", "N", "Al", "N", "Al", "N", "Al", "N", "Al", "N", "Al", "N", "In", "N", "Al", "N", "Al", "N", "In", "N", "Al", "N", "Al", "N", "Al", "N", "Al", "N", "Al", "N", "Al", "N", "Al", "N", "Al", "N", "Al", "N", "Al", "N", "Al", "N", "Al", "N"], "positions_A": [[1.279, 6.362, 1.802], [3.199, 6.361, 1.836], [3.874, 1.586, 0.909], [0.621, 1.552, 0.93], [1.286, 4.769, 4.513], [3.258, 4.805, 4.484], [3.879, 0.003, 3.607], [0.664, 0.002, 3.584], [1.26, 3.184, 1.804], [3.223, 3.184, 1.799], [3.884, 4.777, 0.907], [0.611, 4.812, 0.928], [1.287, 1.594, 4.516], [3.252, 1.558, 4.487], [3.896, 3.179, 3.614], [0.59, 3.179, 3.627], [6.488, 6.364, 1.807], [8.453, 0.001, 1.759], [9.072, 1.587, 0.905], [5.833, 1.593, 0.915], [6.484, 4.779, 4.51], [8.457, 4.743, 4.527], [9.067, 0.005, 3.616], [5.803, 0.037, 3.638], [6.51, 3.183, 1.802], [8.491, 3.181, 1.794], [9.06, 4.777, 0.899], [5.855, 4.772, 0.876], [6.482, 1.586, 4.512], [8.4, 1.622, 4.528], [9.048, 3.176, 3.618], [5.864, 3.147, 3.637], [1.279, 3.18, 7.22], [3.199, 3.179, 7.254], [3.874, 4.768, 6.327], [0.621, 4.734, 6.348], [1.286, 1.587, 9.931], [3.258, 1.623, 9.902], [3.879, 3.185, 9.025], [0.664, 3.184, 9.003], [1.26, 0.002, 7.223], [3.223, 0.002, 7.217], [3.884, 1.595, 6.325], [0.611, 1.63, 6.346], [1.287, 4.776, 9.934], [3.252, 4.74, 9.905], [3.896, 6.361, 9.033], [0.59, 6.361, 9.045], [6.488, 3.182, 7.225], [8.453, 3.183, 7.178], [9.072, 4.769, 6.323], [5.833, 4.775, 6.333], [6.484, 1.597, 9.928], [8.457, 1.561, 9.945], [9.067, 3.187, 9.034], [5.803, 3.219, 9.056], [6.51, 0.001, 7.22], [8.491, 6.363, 7.212], [9.06, 1.595, 6.318], [5.855, 1.59, 6.294], [6.482, 4.768, 9.93], [8.4, 4.804, 9.946], [9.048, 6.358, 9.036], [5.864, 6.329, 9.056], [1.288, -0.0, 12.619], [3.412, -0.0, 12.504], [3.922, 1.598, 11.727], [0.554, 1.726, 11.689], [1.225, 4.771, 15.365], [3.148, 4.651, 15.425], [3.957, -0.0, 14.507], [0.573, -0.0, 14.593], [1.268, 3.182, 12.631], [3.249, 3.182, 12.63], [3.922, 4.766, 11.727], [0.554, 4.638, 11.689], [1.225, 1.593, 15.365], [3.148, 1.713, 15.425], [3.845, 3.182, 14.468], [0.631, 3.182, 14.447], [6.521, -0.0, 12.608], [8.455, -0.0, 12.617], [9.025, 1.614, 11.735], [5.865, 1.6, 11.727], [6.53, 4.749, 15.346], [8.435, 4.75, 15.341], [9.013, -0.0, 14.465], [6.09, -0.0, 14.454], [6.464, 3.182, 12.641], [8.384, 3.182, 12.645], [9.025, 4.75, 11.735], [5.865, 4.764, 11.727], [6.53, 1.615, 15.346], [8.435, 1.614, 15.341], [9.06, 3.182, 14.44], [5.813, 3.182, 14.457], [1.288, 3.182, 18.037], [3.412, 3.182, 17.921], [3.922, 4.78, 17.144], [0.554, 4.908, 17.107], [1.225, 1.589, 20.783], [3.148, 1.469, 20.843], [3.957, 3.182, 19.925], [0.573, 3.182, 20.01], [1.268, 0.0, 18.048], [3.249, -0.0, 18.047], [3.922, 1.584, 17.144], [0.554, 1.456, 17.107], [1.225, 4.775, 20.783], [3.148, 4.895, 20.843], [3.845, 0.0, 19.885], [0.631, -0.0, 19.865], [6.521, 3.182, 18.026], [8.455, 3.182, 18.035], [9.025, 4.796, 17.152], [5.865, 4.782, 17.144], [6.53, 1.567, 20.763], [8.435, 1.568, 20.758], [9.013, 3.182, 19.882], [6.09, 3.182, 19.871], [6.464, -0.0, 18.058], [8.384, -0.0, 18.062], [9.025, 1.568, 17.152], [5.865, 1.582, 17.144], [6.53, 4.797, 20.763], [8.435, 4.796, 20.758], [9.06, 0.0, 19.858], [5.813, -0.0, 19.874]]}, "superlattice_after_relaxing": {"cell_A": [[10.362, 0.0, 0.0], [0.0, 6.364, 0.0], [0.0, 0.0, 21.671]], "symbols": ["Al", "N", "Ga", "N", "Ga", "N", "Al", "N", "Ga", "N", "Ga", "N", "Ga", "N", "Ga", "N", "Ga", "N", "Al", "N", "Ga", "N", "Ga", "N", "Ga", "N", "Al", "N", "Al", "N", "Al", "N", "Al", "N", "Ga", "N", "Ga", "N", "Al", "N", "Ga", "N", "Ga", "N", "Ga", "N", "Ga", "N", "Ga", "N", "Al", "N", "Ga", "N", "Ga", "N", "Ga", "N", "Al", "N", "Al", "N", "Al", "N", "In", "N", "Al", "N", "Al", "N", "In", "N", "Al", "N", "Al", "N", "Al", "N", "Al", "N", "Al", "N", "Al", "N", "Al", "N", "Al", "N", "Al", "N", "Al", "N", "Al", "N", "Al", "N", "In", "N", "Al", "N", "Al", "N", "In", "N", "Al", "N", "Al", "N", "Al", "N", "Al", "N", "Al", "N", "Al", "N", "Al", "N", "Al", "N", "Al", "N", "Al", "N", "Al", "N", "Al", "N"], "positions_A": [[1.273, 6.365, 1.821], [3.191, 6.365, 1.891], [3.86, 1.551, 0.92], [0.613, 1.529, 0.921], [1.284, 4.77, 4.505], [3.26, 4.801, 4.494], [3.881, 0.004, 3.634], [0.653, 0.002, 3.592], [1.249, 3.181, 1.779], [3.224, 3.182, 1.78], [3.86, 4.814, 0.923], [0.614, 4.835, 0.922], [1.286, 1.594, 4.508], [3.253, 1.563, 4.498], [3.891, 3.179, 3.608], [0.589, 3.179, 3.611], [6.477, 6.369, 1.783], [8.442, 0.001, 1.754], [9.067, 1.58, 0.895], [5.84, 1.589, 0.825], [6.483, 4.776, 4.498], [8.454, 4.74, 4.521], [9.059, 0.005, 3.612], [5.804, 0.039, 3.624], [6.498, 3.178, 1.762], [8.486, 3.181, 1.778], [9.067, 4.784, 0.897], [5.842, 4.777, 0.836], [6.481, 1.589, 4.505], [8.397, 1.623, 4.523], [9.044, 3.175, 3.608], [5.863, 3.144, 3.611], [1.28, 3.18, 7.189], [3.2, 3.179, 7.252], [3.876, 4.77, 6.338], [0.62, 4.739, 6.337], [1.293, 1.626, 9.91], [3.284, 1.648, 9.939], [3.883, 3.185, 9.016], [0.66, 3.183, 8.946], [1.258, 0.002, 7.226], [3.225, 0.003, 7.24], [3.886, 1.593, 6.336], [0.61, 1.625, 6.336], [1.294, 4.736, 9.91], [3.277, 4.716, 9.939], [3.889, 6.362, 9.068], [0.604, 6.361, 9.066], [6.491, 3.181, 7.228], [8.452, 3.183, 7.171], [9.07, 4.769, 6.319], [5.837, 4.777, 6.33], [6.479, 1.601, 9.955], [8.446, 1.563, 9.943], [9.065, 3.186, 9.027], [5.805, 3.218, 9.062], [6.511, 0.001, 7.233], [8.495, 6.363, 7.216], [9.059, 1.594, 6.314], [5.858, 1.588, 6.293], [6.477, 4.763, 9.952], [8.389, 4.801, 9.941], [9.051, 6.358, 9.046], [5.862, 6.329, 9.076], [1.271, -0.005, 12.599], [3.394, -0.003, 12.422], [3.934, 1.631, 11.714], [0.557, 1.748, 11.699], [1.232, 4.768, 15.374], [3.155, 4.659, 15.414], [3.942, -0.0, 14.452], [0.584, -0.0, 14.594], [1.278, 3.184, 12.65], [3.25, 3.185, 12.644], [3.942, 4.732, 11.707], [0.545, 4.613, 11.694], [1.233, 1.596, 15.372], [3.156, 1.706, 15.413], [3.852, 3.183, 14.473], [0.633, 3.183, 14.458], [6.533, -0.004, 12.631], [8.467, 0.0, 12.626], [9.028, 1.622, 11.746], [5.854, 1.603, 11.816], [6.53, 4.752, 15.357], [8.437, 4.752, 15.348], [9.022, -0.0, 14.473], [6.081, -0.003, 14.467], [6.472, 3.187, 12.679], [8.387, 3.182, 12.66], [9.015, 4.743, 11.737], [5.874, 4.761, 11.765], [6.529, 1.612, 15.353], [8.437, 1.613, 15.346], [9.063, 3.183, 14.45], [5.818, 3.185, 14.481], [1.283, 3.182, 18.088], [3.408, 3.182, 17.926], [3.922, 4.779, 17.137], [0.562, 4.898, 17.118], [1.219, 1.549, 20.808], [3.125, 1.447, 20.797], [3.958, 3.182, 19.943], [0.571, 3.182, 20.09], [1.271, 0.0, 18.045], [3.251, 0.0, 18.029], [3.922, 1.586, 17.136], [0.561, 1.466, 17.117], [1.22, 4.815, 20.809], [3.126, 4.917, 20.799], [3.854, 0.0, 19.853], [0.618, -0.0, 19.849], [6.523, 3.183, 18.023], [8.463, 3.182, 18.045], [9.031, 4.795, 17.157], [5.865, 4.78, 17.147], [6.536, 1.561, 20.734], [8.443, 1.563, 20.761], [9.012, 3.182, 19.899], [6.094, 3.183, 19.864], [6.467, 0.0, 18.045], [8.385, 0.0, 18.057], [9.031, 1.57, 17.156], [5.866, 1.584, 17.146], [6.535, 4.804, 20.74], [8.444, 4.801, 20.763], [9.059, -0.0, 19.848], [5.819, 0.0, 19.852]]}, "run_times": ["r²SCAN+rVV10 relaxation of a strained layer in VASP, 2 runs (32 atoms): 1,158 to 1,406 s each on 16 vCPUs (AMD EPYC, Intel Xeon).", "r²SCAN and HSE06 levels of a strained layer in VASP, 2 runs (32 atoms): 1,119 to 1,798 s each on 16 vCPUs (AMD EPYC, Intel Xeon).", "r²SCAN levels of a strained layer, without and with spin–orbit coupling, in VASP, 2 runs (32 atoms): 563 to 789 s each on 16 vCPUs (AMD EPYC, Intel Xeon).", "r²SCAN relaxation of the superlattice in VASP (128 atoms): 1,347 s on 60 vCPUs (Intel Xeon)."]}